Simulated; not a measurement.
{"formula": "Na2SrV4O12", "space_group": "P4/nbm", "property": "phonon spectrum", "method": {"name": "harmonic phonons by finite displacements in r²SCAN", "program": "The DFT code for the forces and phonopy 4.13 for the interpolation, with our own scripts for the force constants and sums", "known_error": "In our tests of r²SCAN on insulators without moments, the highest optical frequency at Γ, without any longitudinal shift, was typically 1.3% from the measured one (91 crystals) and the entropy at 298 K 1.2% (62), with nine in ten within about 6 and 4%, but one soft polar mode was 30% too low."}, "notes": ["The force constants are from frozen waves at 9 distinct wavevectors, on a superlattice that is at least 19 Å across.", "The LO–TO splitting is from Born charges and ε∞ found by perturbation theory with r²SCAN.", "The optical frequencies at Γ are without the shift of the longitudinal modes.", "The sums over the modes are given whether or not the crystal survives to each temperature, and leave out anharmonicity and thermal expansion.", "An instability between the calculated wavevectors could be missed, as could a weak one to a uniform strain.", "The Debye temperature is that of a Debye spectrum with the same mean frequency, and can lie far from the usual one, which rests on the sound waves.", "The dispersion's lines are in the reciprocal axes of the conventional cell, and run from Γ up to the wave that doubles the primitive cell. A point with * is interpolated, which is least sure for the lowest branches, and can make a real mode imaginary. At ζ = 0 the longitudinal modes have their shift for that direction. Only the lowest and the highest modes are listed, and … stands for the rest.", "The remaining notes are on the crystal's structure and ground state.", "In a chromate or an alkali metal's vanadate, the gap in r²SCAN can be too wide, as four were by 15 to 23% in our tests."], "structure": {"origin_choice": 2, "cell": {"a": 10.561, "c": 4.97}, "sites": [["Na", "4e", 0, 0, 0], ["Sr", "2a", 0.25, 0.25, 0], ["V", "8l", 0.5332, 0.25, 0.5], ["O", "8m", 0.1326, 0.8674, 0.3451], ["O", "16n", 0.0529, 0.1818, 0.2651]], "relaxed_in": "r²SCAN", "starting_structure": "a measured one from the Crystallography Open Database"}, "values": {"has_imaginary_modes": false, "highest_frequency_cm-1": 1019, "optical_frequencies_at_gamma_cm-1": [47, 77, 77, 80, 80, 89, 95, 96, 99, 110, 110, 110, 113, 114, 114, 117, 123, 123, 127, 128, 133, 143, 143, 146, 146, 165, 165, 165, 168, 179, 186, 187, 189, 189, 189, 190, 192, 192, 208, 211, 211, 215, 215, 217, 234, 234, 240, 240, 250, 250, 253, 255, 257, 265, 267, 273, 273, 273, 290, 290, 292, 297, 336, 337, 337, 341, 348, 350, 364, 364, 366, 367, 372, 372, 375, 378, 379, 379, 386, 529, 535, 568, 568, 571, 571, 611, 625, 645, 645, 791, 791, 796, 796, 801, 889, 915, 919, 925, 925, 927, 929, 944, 946, 946, 952, 952, 955, 955, 970, 985, 986], "highest_longitudinal_frequency_at_gamma_cm-1": 1014, "frequencies_at_zone_boundary_cm-1": {"X": [41, 41, 45, 45, 77, 77, 82, 82, 89, 89, 97, 97, 101, 101, 104, 104, 115, 115, 119, 119, 123, 123, 128, 128, 148, 148, 152, 152, 169, 169, 173, 173, 175, 175, 182, 182, 194, 194, 198, 198, 203, 203, 207, 207, 216, 216, 230, 230, 235, 235, 245, 245, 245, 245, 260, 260, 264, 264, 276, 276, 279, 279, 295, 295, 322, 322, 339, 339, 348, 348, 357, 357, 364, 364, 369, 369, 375, 375, 376, 376, 385, 385, 532, 532, 569, 569, 572, 572, 618, 618, 645, 645, 794, 794, 798, 798, 886, 886, 919, 919, 924, 924, 933, 933, 947, 947, 949, 949, 952, 952, 979, 979, 987, 987], "M": [47, 47, 61, 61, 75, 75, 76, 76, 99, 99, 102, 102, 103, 103, 104, 104, 108, 108, 121, 121, 122, 122, 125, 125, 127, 127, 160, 160, 165, 165, 169, 169, 171, 171, 189, 189, 194, 194, 197, 197, 203, 203, 204, 204, 206, 206, 233, 233, 245, 245, 257, 257, 257, 257, 259, 259, 269, 269, 274, 274, 277, 277, 290, 290, 323, 323, 335, 335, 339, 339, 361, 361, 364, 364, 368, 368, 368, 368, 384, 384, 385, 385, 532, 532, 564, 564, 575, 575, 625, 625, 645, 645, 758, 758, 831, 831, 877, 877, 922, 922, 923, 923, 932, 932, 946, 946, 949, 949, 950, 950, 981, 981, 987, 987], "A": [64, 64, 71, 71, 86, 86, 91, 91, 99, 99, 102, 102, 116, 116, 117, 117, 118, 118, 120, 120, 130, 130, 132, 132, 132, 132, 140, 140, 158, 158, 165, 165, 172, 172, 184, 184, 190, 190, 201, 201, 205, 205, 216, 216, 216, 216, 220, 220, 226, 226, 236, 236, 253, 253, 261, 261, 262, 262, 266, 266, 272, 272, 277, 277, 327, 327, 336, 336, 345, 345, 361, 361, 366, 366, 377, 377, 378, 378, 381, 381, 387, 387, 526, 526, 564, 564, 572, 572, 628, 628, 645, 645, 746, 746, 800, 800, 813, 813, 925, 925, 931, 931, 943, 943, 946, 946, 953, 953, 956, 956, 985, 985, 1004, 1004], "Z": [68, 82, 82, 85, 85, 88, 89, 95, 95, 96, 96, 98, 98, 108, 110, 112, 112, 114, 117, 119, 122, 124, 124, 134, 141, 141, 145, 149, 152, 152, 156, 156, 188, 192, 194, 194, 196, 197, 197, 203, 203, 205, 207, 210, 212, 224, 224, 230, 230, 232, 234, 234, 243, 253, 253, 253, 254, 267, 268, 272, 272, 272, 275, 275, 317, 331, 338, 338, 344, 354, 354, 364, 364, 365, 374, 374, 378, 381, 381, 384, 385, 390, 524, 534, 568, 568, 568, 568, 618, 632, 645, 645, 766, 766, 772, 772, 790, 843, 923, 924, 930, 939, 939, 940, 944, 944, 959, 959, 961, 961, 973, 983, 990, 1019], "R": [70, 70, 77, 77, 84, 84, 92, 92, 101, 101, 103, 103, 107, 107, 108, 108, 119, 119, 121, 121, 126, 126, 128, 128, 135, 135, 139, 139, 154, 154, 171, 171, 176, 176, 188, 188, 196, 196, 203, 203, 204, 204, 210, 210, 222, 222, 228, 228, 232, 232, 232, 232, 242, 242, 246, 246, 259, 259, 264, 264, 277, 277, 281, 281, 333, 333, 335, 335, 355, 355, 358, 358, 360, 360, 378, 378, 379, 379, 381, 381, 386, 386, 527, 527, 568, 568, 569, 569, 625, 625, 645, 645, 768, 768, 769, 769, 822, 822, 926, 926, 930, 930, 942, 942, 948, 948, 952, 952, 959, 959, 981, 981, 1006, 1006]}, "dispersion_cm-1": {"(ζ, 0, 0)": {"ζ = 0": [0, 0, 0, 47, 77, 77, 80, 80, 89, 95, 96, 99, 110, 110, 113, 113, 114, 114, 117, "…", 952, 955, 955, 970, 985, 986, 986], "ζ = 1/4*": [22, 24, 41, 48, 65, 78, 81, 83, 92, 93, 96, 101, 102, 105, 109, "…", 954, 974, 984, 986, 987], "ζ = 1/2": [41, 41, 45, 45, 77, 77, 81, 81, 89, 89, 97, 97, 101, 101, 104, 104, 115, 115, 119, 119, 123, 123, 128, 128, 148, 148, 152, 152, 169, 169, "…", 947, 947, 949, 949, 952, 952, 979, 979, 987, 987]}, "(ζ, ζ, 0)": {"ζ = 0": [0, 0, 0, 47, 77, 77, 80, 80, 89, 95, 96, 99, 110, 110, 113, 113, 114, 114, 117, "…", 952, 955, 955, 970, 985, 986, 986], "ζ = 1/4*": [32, 33, 50, 56, 67, 68, 78, 87, 93, 97, 97, 97, 102, 105, 110, 111, "…", 952, 976, 983, 986, 988], "ζ = 1/2": [47, 47, 61, 61, 75, 75, 76, 76, 99, 99, 102, 102, 103, 103, 104, 104, 108, 108, 121, 121, 122, 122, 125, 125, 127, 127, 160, 160, 165, 165, "…", 946, 946, 949, 949, 950, 950, 981, 981, 987, 987]}, "(0, 0, ζ)": {"ζ = 0": [0, 0, 0, 47, 77, 77, 80, 80, 89, 96, 96, 99, 110, 110, 113, 114, 114, 115, 117, 123, 123, "…", 955, 955, 970, 985, 986, 1014], "ζ = 1/4": [50, 50, 65, 77, 80, 81, 81, 92, 92, 98, 103, 103, 105, 105, 106, 111, 115, 118, 118, 119, "…", 964, 964, 979, 982, 985, 1017], "ζ = 1/2": [68, 82, 82, 85, 85, 88, 89, 95, 95, 96, 96, 98, 98, 108, 110, 112, 112, 114, 117, 119, "…", 961, 961, 973, 983, 990, 1019]}}, "density_of_states": {"bin_width_cm-1": 100, "percent_of_modes": [10, 25, 21, 16, 0, 5, 4, 3, 2, 13, 1]}, "mean_frequency_cm-1": 381, "mean_frequency_by_element_cm-1": {"Na": 160, "Sr": 138, "V": 403, "O": 430}, "debye_temperature_of_the_mean_frequency_K": 730, "widest_gap_cm-1": 134, "branch_groups": [{"branches": 82, "range_cm-1": [0, 390], "kinetic_energy_percent": {"O": 60, "V": 19, "Na": 15}}, {"branches": 2, "range_cm-1": [524, 535], "kinetic_energy_percent": {"O": 73, "V": 27}}, {"branches": 4, "range_cm-1": [564, 575], "kinetic_energy_percent": {"O": 59, "V": 41}}, {"branches": 2, "range_cm-1": [611, 634], "kinetic_energy_percent": {"V": 53, "O": 47}}, {"branches": 2, "range_cm-1": [645, 645], "kinetic_energy_percent": {"O": 81, "V": 19}}, {"branches": 6, "range_cm-1": [746, 889], "kinetic_energy_percent": {"O": 77, "V": 23}}, {"branches": 16, "range_cm-1": [915, 1019], "kinetic_energy_percent": {"O": 76, "V": 24}}], "zero_point_energy_meV_per_atom": 70.8, "vibrational_free_energy_meV_per_atom": {"50 K": 71, "100 K": 69, "200 K": 58, "298 K": 39, "600 K": -53, "1000 K": -229}, "vibrational_entropy_J_per_K_mol_atoms": {"50 K": 1.7, "100 K": 6.1, "200 K": 14.7, "298 K": 21.5, "600 K": 36.0, "1000 K": 48.0}, "isochoric_heat_capacity_J_per_K_mol_atoms": {"50 K": 3.7, "100 K": 9.3, "200 K": 15.4, "298 K": 18.6, "600 K": 22.6, "1000 K": 24.0}, "isochoric_specific_heat_at_298_K_J_per_g_K": 0.666, "mean_on_site_force_constant_N_per_m": {"Na": 39, "Sr": 118, "V": 783, "O": 257}, "rms_displacement_along_one_axis_at_298_K_Å": {"Na": 0.142, "Sr": 0.092, "V": 0.089, "O": 0.116}, "rms_displacement_along_one_axis_at_0_K_Å": {"Na": 0.073, "Sr": 0.041, "V": 0.042, "O": 0.065}, "rms_displacement_by_axis_at_298_K_Å": {"Na": {"c": 0.14, "perpendicular to c": 0.144}, "Sr": {"c": 0.1, "perpendicular to c": 0.088}, "V": {"c": 0.093, "perpendicular to c": 0.087}, "O": {"c": 0.117, "perpendicular to c": 0.115}}}, "ground_state": {"method": "r²SCAN", "program": "dft", "energy_above_hull_meV_per_atom": 0, "magnetic_order": "none"}, "notes_on_the_results": {"notes": ["The zone's boundary is listed only where a wave doubles the cell. The softest mode there has 40% of its kinetic energy on O, 34% on V and 19% on Sr."]}, "run_times": {"this_property": ["r²SCAN single point (38 atoms, 32 k-points): 30 s on 4 vCPUs (AMD EPYC).", "r²SCAN single point, 107 runs: from 13 s (38 atoms, 32 k-points) to 3.4 min (152 atoms, 2×2×2 k-mesh) on 16 vCPUs, summing to 1.9 h.", "r²SCAN DFPT permittivity and Born charges with their ground state (38 atoms, 24 k-points, further k-points of its own for the field's response): 21 s on 16 vCPUs (AMD EPYC).", "phonopy, phonon spectrum and thermal properties from given force constants (38 atoms): 13 s on 4 vCPUs (Intel Xeon).", "phonopy, phonon density of states from given force constants (38 atoms): 3 s on 4 vCPUs (Intel Xeon).", "phonopy, phonon dispersion from given force constants (38 atoms): 2 s on 4 vCPUs (Intel Xeon).", "Together these used 31 vCPU-hours."]}}